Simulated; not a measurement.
{"formula": "FeO(SO4)", "space_group": "C2/c", "property": "band gap", "method": {"name": "HSE06, without phonons or spin–orbit coupling", "program": "dft", "known_error": "In our tests on 44 magnetic insulators of 3d metals, HSE06 missed the measured gap, mostly an edge of absorption, by 0.7 eV on average, and was usually too wide."}, "notes": ["Whether the gap is direct is judged in the zone of the magnetic cell, which is twice as large as the crystal's primitive cell and folds its bands.", "The remaining notes are on the crystal's structure and ground state.", "r²SCAN+U can choose the wrong magnetic order, or give one to a crystal that really has none."], "caution": "The crystal's structure or ground state is in some doubt; see the notes after the results.", "values": {"band_gap_eV": 1.82, "gap_type": "indirect", "least_direct_gap_eV": 1.9, "sizes_of_the_largest_moments_within_atomic_spheres_μB": {"Fe": 3.3, "O": 0.24}}, "structure": {"cell": {"a": 6.723, "b": 7.961, "c": 6.71, "beta": 114.6}, "sites": [["Fe", "4a", 0, 0, 0], ["S", "4e", 0, 0.3306, 0.25], ["O", "4e", 0, 0.9217, 0.25], ["O", "8f", 0.0944, 0.2227, 0.1291], ["O", "8f", 0.1746, 0.4355, 0.4054]], "relaxed_in": "r²SCAN+U (U = 2.5 eV on Fe)", "starting_structure": "a calculated one from the Alexandria database"}, "ground_state": {"method": "r²SCAN+U", "program": "dft", "energy_above_hull_meV_per_atom": 159, "band_gap_eV": 0.75, "magnetic_order": "antiferromagnetic"}, "notes_on_the_results": {"notes": ["The remaining notes are on the crystal's structure and ground state.", "In its magnetic order, a distortion shifts atoms by up to 0.02 Å, which is averaged out in the structure that is given."]}, "run_times": {"this_property": ["HSE06 single point with band energies (28 atoms, 3×3×3 k-mesh, bands at 6 k-points, spin-polarised): 66 s on 16 vCPUs (AMD EPYC)."]}}